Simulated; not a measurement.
{"film": "amorphous In–Ga–Zn oxide (In:Ga:Zn = 3:1:1)", "defect": "one added H", "method": "Plane-wave PAW DFT in VASP 6.6.1, with the potentials In_d, Ga_d_GW, Zn, O and H, at 450 eV, in a periodic amorphous cell of about 72 metal atoms, made self-consistent at the one k-point (¼, ¼, ¼). Each run begins with a rough one in PBEsol, which in a charged cell gives a BRMIX warning, as it starts from neutral atoms. Every run is a single point at a structure that r²SCAN relaxed in our DFT code, in a cell that a learned potential had quenched. A defect's structure is a minimum from a search about one site. It needn't be the lowest there, nor its charge the stable one. The cell has one defect for about 100 O, and a uniform background cancels any charge. Its O are matched to the perfect film's by the least movement, which also names any vacant site, and a distance from the defect is from the nearest of that site and its H. r²SCAN and LAK are meta-GGAs, and HSE06 is a screened hybrid. A quadrupole coupling, as NMR sees it, is C_Q = eQV_zz/h, where V_zz is the largest principal value in size of the electric field gradient at the nucleus, with the atoms at rest and no spin. η is that tensor's asymmetry, from 0 to 1, and near 1 the sign of C_Q means little. Q is 2.85783 for ²H, −25.58 for ¹⁷O, 772 for ¹¹⁵In, 107 for ⁷¹Ga and 122 for ⁶⁷Zn, in mb (Pyykkö, Mol. Phys. 116, 1328, 2018), the last good to 8%. The cores are frozen, so their polarisation is left out. The atoms described are any H, any hydroxyl's O, the nearest metal to any H on metal and, where electrons are trapped, the nearby metal or pair of metals whose spheres gain most s electrons in r²SCAN. Beside an H, those must also match the metals that hold the electrons in our DFT code. If that leaves no O or no metal, the most changed one is added, which is that within 4 Å whose 1s level the defect moves most, up or down. In, Ga and Zn count as bonded to O within 2.65, 2.35 and 2.5 Å, and to H within 2.45, 2.2 and 2.25, and H to O within 1.3.", "film's_making": "The film is modelled by 8 cubic, periodic and stoichiometric cells of 168 atoms, with no surface and no hydrogen of their own. A learned potential cooled each from a melt, at 10 K/ps from 1,900 to 700 K, at no pressure. r²SCAN relaxed the cells to zero pressure, though a cube keeps a shear stress of about 1 GPa, and aged them: it put a vacancy (neutral, and +2) or a proton at each O, or a hydride beside each metal atom, relaxed, undid that and relaxed again, and kept any form that was over 0.04 eV lower with no O–O or metal–metal bond. A wider search can still find lower ones. A sputtered or ALD film isn't made so, and its structure may differ.", "known_errors": "Against PySCF's r²SCAN with all electrons in 11 small molecules, the gradients at In, Ga and Zn were on average 10 to 12% too small with the usual potentials, and 2 to 4% with semicore ones, which free the next s and p shells. With either they were about 4% too small at O, and 3% too large at H. In four cells of amorphous InGaZnO₄, semicore potentials raised In's by 10%, Ga's by 9% and Zn's by 4%. No value here is corrected for that. In five defects' cells with the usual potentials, a cutoff of 600 eV or four k-points moved an element's in r²SCAN by under 1% on average. No larger cell was tried, and no second code has repeated a film.", "lab_check": "Against seven measured couplings of Zn, Ga and O in crystalline oxides and hydroxides, r²SCAN's median miss was 20%, which misses our bar of 15%, LAK's 20% and HSE06's 18%. r²SCAN's were 20 to 26% too small at three Ga, 43% at the one Zn, and up to 17% too large at three O. With semicore potentials, which we tried afterwards, its median miss was 18%. We found none at In or H, or in a film.", "series": "Quadrupole couplings: added H atoms in amorphous In–Ga–Zn oxide (In:Ga:Zn = 3:1:1)", "cell": {"name": "cell 1, site 124", "atoms_with_no_defect": "In42 Ga14 Zn14 O98", "side_Å": 13.01, "film's_density_g/cm³": 6.27}, "charge": "−1", "hydrogen_is": "H on metal", "atoms_within_4_Å_of_the_defect_or_described_below,_by_their_numbers_in_this_cell,_xyz_in_Å": "H 168: 0.00 0.00 0.00; In 21: -1.57 -0.99 0.07; In 25: 1.38 -1.59 -0.21; O 124: 0.05 -2.01 1.43; O 159: -1.95 0.27 -1.73; O 121: 1.37 -0.57 -2.22; O 163: 2.76 0.09 -0.04; In 35: -0.29 0.78 -2.80; O 147: -1.21 -2.50 -1.48; In 24: 2.43 1.28 1.71; O 96: 1.16 2.27 -2.18; O 142: -1.32 0.74 3.06; O 113: -3.36 0.09 0.71; O 105: 1.65 -0.01 3.07; O 111: 1.57 2.99 1.10; In 32: 2.91 0.93 -2.10; Zn 63: 1.28 3.56 -0.71; In 7: 1.48 -2.05 2.98; In 36: -3.55 1.38 -0.95; O 106: 1.67 -3.20 -1.53; O 76: -2.69 -2.76 0.80; O 78: 2.91 -2.37 1.27", "about_this_form": ["This form came from a search for H on metal, which usually isn't the lowest at this charge: in r²SCAN a hydroxyl beside a metal–metal bond is often lower.", "The film doesn't go back once this defect is undone, so its changes include a lasting rearrangement."], "nuclei": [{"nucleus": "²H of atom 168", "is": "an H on metal", "neighbours_(and_how_many_O_each_metal_has)": "In at 1.86 Å (5 O), In at 2.12 Å (5 O); nearest O at 2.46 and 2.62 Å", "C_Q_MHz": {"r²SCAN": 0.033, "LAK": 0.035, "HSE06": 0.034}, "η": {"r²SCAN": 0.66, "LAK": 0.66, "HSE06": 0.67}}, {"nucleus": "¹⁷O of atom 124", "is": "the most changed O within 4 Å", "neighbours_(and_how_many_O_each_metal_has)": "Zn at 1.99 Å (4 O), In at 2.12 Å (6 O), In at 2.16 Å (5 O), In at 2.34 Å (5 O)", "from_the_defect_Å": 2.47, "in_the_perfect_film": "In at 2.06 Å (5 O), In at 2.06 Å (5 O), In at 2.17 Å (6 O)", "moved_from_there_Å": 0.68, "in_the_perfect_film_in_r²SCAN": {"C_Q_MHz": 6.25, "η": 0.37}, "C_Q_MHz": {"r²SCAN": 4.49, "LAK": 4.24, "HSE06": 4.71}, "η": {"r²SCAN": 0.06, "LAK": 0.1, "HSE06": 0.06}}, {"nucleus": "¹¹⁵In of atom 21", "is": "the nearest metal to an H on metal", "neighbours": "O at 2.18, 2.19, 2.21, 2.23 and 2.34 Å; H at 1.86 Å; nearest metal Zn at 3.02 Å", "from_the_defect_Å": 1.86, "in_the_perfect_film": "O at 2.06, 2.14, 2.15, 2.15 and 2.19 Å; nearest metal Zn at 2.98 Å", "moved_from_there_Å": 0.23, "in_the_perfect_film_in_r²SCAN": {"C_Q_MHz": -103, "η": 0.98}, "C_Q_MHz": {"r²SCAN": -184, "LAK": -184, "HSE06": -193}, "η": {"r²SCAN": 0.94, "LAK": 0.93, "HSE06": 0.94}}], "other_atoms_within_4_Å": {"columns": "the atom (and its neighbours), its distance from the defect in Å, C_Q in MHz in the perfect film in r²SCAN, the same here in r²SCAN, LAK and HSE06, and η here in r²SCAN", "rows": ["In 25 (5 O and 1 H, was 5 O) 2.12 -211 146 145 153 0.42", "O 159 (In3) 2.62 5.07 -4.22 -3.89 -4.51 0.97", "O 121 (In4) 2.67 1.11 -1.02 -0.98 -1.10 0.56", "O 163 (In4) 2.76 -2.41 -2.03 -2.01 -2.06 0.69", "In 35 (5 O) 2.92 113 158 157 168 0.83", "O 147 (InGaZn2) 3.15 -3.01 -2.45 -2.36 -2.58 0.98", "In 24 (5 O) 3.24 -322 -328 -324 -350 0.87", "O 96 (In3Zn) 3.36 -2.34 -2.50 -2.33 -2.56 0.49", "O 142 (In2Zn) 3.42 -4.99 -4.79 -4.41 -5.12 0.80", "O 113 (In4) 3.43 -2.73 -2.95 -2.81 -3.07 0.89", "O 105 (In3) 3.49 4.04 4.80 4.37 5.09 0.28", "O 111 (In2Zn) 3.55 4.93 5.14 4.59 5.44 0.59", "In 32 (6 O) 3.70 -125 -135 -134 -143 1.00", "Zn 63 (4 O) 3.85 9.7 8.2 8.4 8.7 0.99", "In 7 (6 O) 3.91 216 136 134 142 0.95", "In 36 (5 O) 3.92 201 -167 -164 -178 0.83", "O 106 (In2GaZn) 3.92 2.91 3.05 2.89 3.11 0.45", "O 76 (InZn3) 3.93 -3.46 -3.20 -3.09 -3.34 0.78", "O 78 (In4) 3.96 2.90 2.96 2.71 3.19 0.79"]}, "run_times": ["r²SCAN ground state, with core levels and field gradients, in VASP, 2 runs (168 to 169 atoms): 529 to 563 s each on 16 vCPUs (Intel Xeon).", "LAK ground state, with core levels and field gradients, in VASP (169 atoms): 833 s on 16 vCPUs (Intel Xeon).", "HSE06 ground state, with core levels and field gradients, in VASP (169 atoms): 3,786 s on 16 vCPUs (AMD EPYC)."]}